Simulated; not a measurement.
{"formula": "CoRuIr4", "space_group": "Cmc2_1", "property": "Bader charges", "method": {"name": "r²SCAN, with Bader's analysis of the density", "program": "our DFT code", "known_error": "In our tests on over 100 crystals, our DFT code's and VASP's mean charges of an element differed by 0.01 e in the median, and by about 0.3 e at most, in perchlorates, where our DFT code's match a calculation with all the electrons."}, "notes": ["Sites are numbered by element in the order of the structure's list, and are given only where an element's atoms differ by 0.05 e or more.", "A Bader charge is not an oxidation state: in a salt it's usually smaller, and in an alloy it also counts how the atoms share the space.", "Our own script averages the atoms' charges, and gives any maximum of the density on a bond between two like atoms of a non-metal or metalloid to those atoms.", "Electrons between the atoms, as in an electride, count as an atom's unless the density has a maximum there.", "The values leave out spin–orbit coupling.", "The remaining notes are on the crystal's structure and ground state.", "r²SCAN puts the magnetic metals Cr, Fe and Co too low in energy beside many of their compounds, so one that has been made can seem unstable, most of all where that element is among its competing phases.", "r²SCAN can give a metal moments that are too large, or that the real one lacks, and can choose the wrong order."], "values": {"mean_charges_e": {"Co": 0.49, "Ru": 0.24, "Ir": -0.18}, "charges_of_unlike_sites_e": {"Ir1": -0.18, "Ir2": -0.17, "Ir3": -0.23, "Ir4": -0.16}, "mean_basin_volumes_Å3": {"Co": 9.6, "Ru": 13.0, "Ir": 14.8}}, "structure": {"cell": {"a": 3.787, "b": 11.379, "c": 7.579}, "sites": [["Co", "4a", 0, 0.1647, 0], ["Ru", "4a", 0, 0.3322, 0.2493], ["Ir", "4a", 0, 0.0018, 0.7503], ["Ir", "4a", 0, 0.1669, 0.5003], ["Ir", "4a", 0, 0.3307, 0.7486], ["Ir", "4a", 0, 0.4984, 0.4989]], "relaxed_in": "r²SCAN", "starting_structure": "a calculated one from the Alexandria database"}, "ground_state": {"method": "r²SCAN", "program": "our DFT code", "energy_above_hull_meV_per_atom": 56, "magnetic_order": "antiferromagnetic"}, "run_times": {"this_property": ["Our DFT code, r²SCAN single point with Bader charges (24 atoms, 270 k-points, spin-polarised): 1.8 min on 16 vCPUs (AMD EPYC)."]}}